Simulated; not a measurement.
{"formula": "Mg2C", "space_group": "Fm-3m", "property": "point defect", "of": {"defect": "Er on Mg's site"}, "method": {"name": "HSE06 supercell at one k-point, with the atoms held where r²SCAN left them after a search in PBEsol, and corrected for its size, with the 4f electrons of Er held in the core, as many as Er³⁺ has", "program": "VASP 6.6.1, with our DFT code for the band gap and the permittivities, and pydefect 0.10.1 for the correction", "known_error": "This sort of defect wasn't checked systematically, but donors' levels deeper than 0.1 eV were 0.3 eV from measured ones on average, and anion vacancies' 0.5 eV; any level at which the 4f shell of Er gains or loses an electron is missing, and so is any charge that needs one."}, "notes": ["Charges from +1 to −1 were calculated, in a supercell of 60 atoms whose images lie 10.1 Å apart. There, at one mean-value k-point, away from Γ, VASP relaxed ten defect structures with PBEsol, and then, with r²SCAN, the best at each charge that the defect held. A relaxation stops, often at its first step in the second functional, once it is predicted to gain under 4 meV more in the first or 8 meV in the second, and that gain is counted. One that runs out of steps may have up to 50 meV left. The size correction (after Kumagai and Oba) uses a static permittivity of 15.1.", "Only the nearest neighbours are listed, so longer bonds may be left out.", "A shallow level's depth isn't the hybrid's own, since the model takes its mass and permittivity from the study in r²SCAN.", "The remaining notes are on the crystal's structure and ground state.", "The gap in r²SCAN is typically 20 to 30% too narrow, by our tests."], "caution": "Some of these results are doubtful; see the notes after them.", "values": {"host_band_gap_eV": 1.4, "stable_charges": [1, 0], "transition_levels": [{"charges": "+1/0", "above_valence_band_eV": 1.38, "below_conduction_band_eV": 0.02, "kind": "shallow donor"}]}, "structure": {"cell": {"a": 5.422}, "sites": [["Mg", "8c", 0.25, 0.25, 0.25], ["C", "4a", 0, 0, 0]], "relaxed_in": "r²SCAN", "starting_structure": "a calculated one from the Materials Cloud three-dimensional crystals database, as copied in the data set Massive Atomic Diversity"}, "ground_state": {"method": "r²SCAN", "program": "our DFT code", "energy_above_hull_meV_per_atom": 161, "magnetic_order": "none"}, "notes_on_the_results": {"notes": ["VASP then ran HSE06 on two of the defect's structures and on the perfect cell, with the atoms held. Those are the states that were stable in r²SCAN or might become so, and the hybrid hasn't tested any other charge. The valence-band top is the perfect cell's highest level, moved by r²SCAN's step from its k-point to the true top, and the gap of 1.4 eV is HSE06's by our DFT code.", "As the Fermi level rises through the gap, the defect's charge goes from +1 to 0. (+1/0) is shallow: no deeper state of its electron was found, and a hydrogen-like model with a calculated band mass of 0.27 free-electron masses binds it by roughly 0.016 eV. No negative state was found to be stable in the gap.", "Counting from the valence-band top, the study from r²SCAN's energies, in the same gap, has (+1/0) shallow, about 0.016 eV from the conduction-band bottom by a hydrogen-like model.", "At a charge of +1, it has 4 C at 2.36 Å and 6 Mg at 2.82 to 2.85 Å, where Mg had 4 C at 2.35 Å and 6 Mg at 2.71 Å.", "The 4f electrons of Er are held in the core, so any band edge, level or trapping that they would bring is left out. At a charge of −1 the extra electrons spread widely from each of the search's usual starting structures that settled in PBEsol, whose conduction band lies too low. So four distorted starting structures were relaxed again at a k-point where that band lies 0.58 eV higher. None gave a settled structure with those electrons localised in the gap. A DX centre isn't ruled out."]}, "run_times": {"this_property": ["Our DFT code, r²SCAN single point (3 atoms, 6×6×6 k-mesh): 4 s on 4 vCPUs (AMD EPYC).", "Our DFT code, HSE06 single point with band energies, 2 runs (3 atoms, 7×7×7 k-mesh): 7 s (bands at 1 k-point) and 10 s (bands at 3 k-points) on 16 vCPUs (AMD EPYC).", "Our DFT code, r²SCAN single point with band energies (3 atoms, 432 k-points, bands at 4 k-points): 4 s on 4 vCPUs (AMD EPYC).", "Our DFT code, r²SCAN DFPT Γ-point phonons, permittivity and Born charges with their ground state (3 atoms, 7×7×7 k-mesh, further k-points of its own for the field's response): 9 s on 4 vCPUs (AMD EPYC).", "pydefect, finite-size charge corrections, 10 runs: 2 to 3 s each on 4 vCPUs, summing to 21 s.", "Its runs, timed or not, include those on the perfect crystal, and the semilocal search for the defect's structures."]}}